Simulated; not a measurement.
{"formula": "CuPd3F9", "space_group": "Cc", "property": "altermagnetism and spin splitting", "method": {"name": "r²SCAN+U (U = 3 eV on Cu)", "program": "dft", "known_error": "Its classing of a given order agreed with a second analysis for all 137 antiferromagnets in our tests, so it is as sure as the calculated order and structure."}, "notes": ["The remaining notes are on the crystal's structure and ground state.", "r²SCAN+U can choose the wrong magnetic order, or give one to a crystal that really has none.", "Where Cu is beyond divalent, the gap and the moments can be false: r²SCAN with a U gave both to LaCuO₃, whose films are paramagnetic metals (Wang et al., arXiv:2504.07369, 2025)."], "caution": "The crystal's structure or ground state is in some doubt; see the notes after the results.", "structure": {"cell": {"a": 10.503, "b": 7.249, "c": 10.279, "beta": 103.6}, "sites": [["Cu", "4a", 0, 0.0173, 0], ["Pd", "4a", 0.0084, 0.3334, 0.2431], ["Pd", "4a", 0.1965, 0.2543, 0.8118], ["Pd", "4a", 0.3609, 0.2908, 0.1721], ["F", "4a", 0.0542, 0.1571, 0.6584], ["F", "4a", 0.0692, 0.1379, 0.3865], ["F", "4a", 0.0915, 0.4601, 0.8611], ["F", "4a", 0.173, 0.2465, 0.1619], ["F", "4a", 0.3185, 0.0711, 0.7786], ["F", "4a", 0.3312, 0.3245, 0.9704], ["F", "4a", 0.4102, 0.3138, 0.3702], ["F", "4a", 0.4161, 0.3618, 0.6222], ["F", "4a", 0.4624, 0.0044, 0.1015]], "relaxed_in": "r²SCAN+U (U = 3 eV on Cu)", "starting_structure": "a calculated one from the Alexandria database"}, "values": {"is_altermagnet": false, "largest_spin_moment_within_a_sphere_μB": 0.76, "best_other_order_less_best_altermagnet_meV_per_magnetic_atom": -2.1}, "ground_state": {"method": "r²SCAN+U", "program": "dft", "energy_above_hull_meV_per_atom": 140, "magnetic_order": "antiferromagnetic"}, "notes_on_the_results": {"notes": ["In the calculated order, spins are opposed in all of the Cu–Pd1 pairs at 3.38 Å and in none at 3.68 Å. An element's sites are numbered as they come in the structure. The real crystal's pattern can be another.", "It isn't an altermagnet, since a translation takes one spin's atoms to the other's, which makes the two spins' bands the same at every k-point. Of the orders that were searched, the best altermagnet lies 2.1 meV per magnetic atom higher. That compares the best order of each sort on the structure and k-points of the search's rougher runs, and so leaves out what each gains by relaxing.", "The remaining notes are on the crystal's structure and ground state.", "The crystal has moments on Pd, which has no U, and in our tests on such compounds the gap in r²SCAN+U was typically a third of HSE06's."]}}